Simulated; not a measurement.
{"formula": "BaTiOF4", "space_group": "Pbcm", "property": "core-level binding energy in X-ray photoemission", "of": {"line": "O 1s"}, "method": {"name": "HSE06 without the valence electrons' spin–orbit coupling, with a core electron taken out of one atom in a supercell of 112 atoms, and the valence electrons relaxed (ΔSCF)", "program": "dft", "known_error": "In our tests without moments, this calculation in HSE06 missed 25 measured lines of B to Ti by 0.45 eV on average, mostly on the low side."}, "notes": ["The hole leaves the supercell charged. The DFT code adds 0.57 eV for its periodic images, with the electrons' permittivity of 2.7 to 3.4 that it gives in r²SCAN.", "Counted from the valence band's top, an energy tells as much of that top as of the atom's charge, and a spectrum that is counted from the Fermi level would lie higher.", "The energies are the calculation's own, with no measured line to set their scale. In the supercell, the DFT code's search for a lower state of the electrons was off. Satellites, vibrations and surfaces are left out.", "The remaining notes are on the crystal's structure and ground state.", "In a wide-gap oxide of Ti, V, Nb, Ta, Mo or W, the gap in r²SCAN is typically 0 to 15% below the measured edge of absorption, by our tests."], "values": {"binding_energy_from_the_valence_band_top_eV": 526.13, "counted_from": "the valence band's top"}, "structure": {"cell": {"a": 5.152, "b": 13.741, "c": 5.532}, "sites": [["Ba", "4d", 0.2415, 0.0932, 0.25], ["Ti", "4d", 0.186, 0.8232, 0.25], ["O", "4c", 0.9533, 0.25, 0], ["F", "4d", 0.1023, 0.4134, 0.25], ["F", "4d", 0.4905, 0.2647, 0.25], ["F", "8e", 0.3188, 0.5816, 0.5126]], "relaxed_in": "r²SCAN", "starting_structure": "a measured one from the Crystallography Open Database"}, "ground_state": {"method": "r²SCAN", "program": "dft", "energy_above_hull_meV_per_atom": 0, "magnetic_order": "none"}, "notes_on_the_results": {"notes": ["The same calculation in plain r²SCAN gives 527.53 eV. Part of that difference is the core's own, and alike in all of the element's crystals."]}, "run_times": {"this_property": ["HSE06 single point (28 atoms, 16 k-points): 28 s on 16 vCPUs (AMD EPYC).", "r²SCAN DFPT permittivity and Born charges with their ground state (28 atoms, 24 k-points, further k-points of its own for the field's response): 29 s on 16 vCPUs (AMD EPYC).", "pydefect, image-charge correction: 2 s on 4 vCPUs (AMD EPYC).", "HSE06 ΔSCF core-level binding energy from a ground state and a spin-polarised core-hole run (112 atoms, 4 k-points): 35 min on 32 vCPUs (Intel Xeon).", "r²SCAN single point (28 atoms, 16 k-points): 11 s on 4 vCPUs (AMD EPYC).", "r²SCAN ΔSCF core-level binding energy from a ground state and a spin-polarised core-hole run (112 atoms, 4 k-points): 2.1 min on 16 vCPUs (AMD EPYC).", "Together these used 19 vCPU-hours."]}}